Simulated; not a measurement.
{"formula": "Ba2EuBiO6", "space_group": "P-1", "property": "magnetic ground state among collinear orders", "method": {"name": "r²SCAN", "program": "dft", "known_error": "On compounds whose moments are Eu's in our tests, it told rightly whether a magnet has a net moment or is an antiferromagnet in 40 of 65, gave a net moment to 25 of the 51 antiferromagnets, and gave moments to all 6 that have no magnetic order. Its competing phases and elements may have used any of our builds. Put on one zero, their energies agreed within 0.13 meV per atom in nine of ten, but about one magnetic run in fifty ended in another state."}, "notes": ["The moments are spins alone, and a site's is that within a sphere whose radius is about 0.4 of its atom's shortest bond.", "The values with spin–orbit coupling rest on a further run, with no atom moved and the spins started along c. All the others leave it out.", "The crystal's structure is within 0.1 Å of space group R-3.", "r²SCAN puts Eu's filled 4f levels too high, which narrows the gap of a compound of divalent Eu or closes it, and its volume can be 5% too small. It also binds trivalent Eu too weakly, by about 0.6 eV for each Eu atom beyond its usual error, in our test against measurement.", "Beside the open 4f shell of trivalent Ce, Eu or Yb, the gap in r²SCAN usually opens at the 4f levels, and was 4 to 8 times too narrow in our tests on five oxides."], "caution": "Some of these results are doubtful; see the notes after them.", "structure": {"cell": {"a": 6.092, "b": 6.095, "c": 6.096, "alpha": 60.7, "beta": 60.76, "gamma": 60.71}, "sites": [["Ba", "2i", 0.2509, 0.2511, 0.2519], ["Eu", "1a", 0, 0, 0], ["Bi", "1h", 0.5, 0.5, 0.5], ["O", "2i", 0.207, 0.3126, 0.7337], ["O", "2i", 0.2604, 0.7925, 0.6877], ["O", "2i", 0.315, 0.7376, 0.2049]], "relaxed_in": "r²SCAN", "starting_structure": "a guess, made by putting other elements into another crystal's structure, and relaxing or resizing it with learned potentials"}, "values": {"magnetic_order": "antiferromagnetic", "kind_of_order_is_decided_in_this_method": false, "net_moment_μB_per_formula_unit": 0.0, "site_moments_μB": {"Eu": [5.91, -5.91]}, "with_spin_orbit": {"sizes_of_spin_moments_μB": {"Eu": 5.88}}, "without_it_on_the_same_k_points": {"sizes_of_spin_moments_μB": {"Eu": 5.91}}, "list_of_orders_from_another_structure_or_filling": [{"order": "parallel spins", "energy_meV_per_magnetic_atom": 0}, {"order": "the ground state's order (spins opposed in all of the Eu–Eu pairs at 6.10 Å, half at 6.13 Å and none at 6.17 Å)", "energy_meV_per_magnetic_atom": 0.9}, {"order": "spins opposed in none of the Eu–Eu pairs at 6.10 Å, half at 6.13 Å and all at 6.17 Å", "energy_meV_per_magnetic_atom": 1.6}, {"order": "spins opposed in all of the Eu–Eu pairs at 6.10 Å, half at 6.13 Å and all at 6.17 Å", "energy_meV_per_magnetic_atom": 1.6}]}, "ground_state": {"method": "r²SCAN", "program": "dft", "energy_above_hull_meV_per_atom": 0}, "notes_on_the_results": {"notes": ["By their coarse meshes of k-points, the list's energies can be several meV off.", "The runs in the list of orders had another structure, spin state or filling of the orbitals than the ground state, so their energies don't measure the coupling of its spins.", "The crystal's relaxation began in space group C2/m with 10 atoms in the primitive cell, and didn't keep that symmetry.", "Its Eu has a moment of about 6 μB, which marks it as trivalent, or nearly so. The real trivalent ion has no moment in its ground state, since its orbital moment, which is left out here, cancels its spin. r²SCAN also puts its one empty majority-spin 4f level at or just above the Fermi level, which closes any real gap or makes it far too narrow.", "The magnetic order is undecided, since the lowest states are too close to rank with confidence. One of them has a net moment of 6.0 μB per formula unit, and the values are for another. Spins are opposed in 1/3 of the Eu–Eu pairs at 6.09 Å and in 2/3 at 6.16 Å. The spins form alternating (100) layers, 5.0 Å apart. With its spins parallel, the net moment is 6.00 μB per formula unit, which counts the spin outside the spheres too.", "No state is clearly lower than this one, of those found from eight collinear starts. The list's distances and energies, per Eu, are from rougher runs with fewer k-points, on the structure to which parallel spins first relaxed. With the two compared states relaxed and with the full k-points, this state lies 0.2 meV per Eu above parallel spins. That is within these runs' error. The gap depends on the order: in r²SCAN and on the same k-points, another state, with a net moment of 6.0 μB per formula unit, has a gap that is 0.18 eV narrower. The list leaves out further states, from +2.2 up.", "Parallel spins gain 4.6 meV per Eu when they are relaxed from this order's own structure. The comparison of the orders is with that state. Much of that gain may come from another filling of the f orbitals."]}}